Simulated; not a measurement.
{"formula": "Mg2RhPd9", "space_group": "P4/mmm", "property": "magnetocrystalline anisotropy and orbital moments", "method": {"name": "r²SCAN with spin–orbit coupling, in the projected form, by second variation, summed by tetrahedra", "program": "dft", "known_error": "On 20 ferromagnetic metals in our tests, given their measured structures and orders, it had the measured easy direction for 16 and the anisotropy constant within a factor of two for 10, but another order can reverse its sign. r²SCAN has no unique form for spins that can tilt. On 60 random magnets with small cells, in the DFT code but with smearing, older PAW data and coarser k-meshes, the spin–orbit part in its multicollinear form, which we trust less, differed from the projected form's by a median of 21%, and had the other sign for 6. In the projected form, second variation came within 10% of self-consistent runs for 56 of the 58 of those that had both."}, "notes": ["The anisotropy is for 0 K, and includes the dipolar energy. We haven't tested the orbital moments against measurements.", "An element's sites are numbered as they come in the structure.", "The remaining notes are on the crystal's structure and ground state.", "r²SCAN can give a metal moments that are too large, or that the real one lacks, and can choose the wrong order."], "caution": "The crystal's structure or ground state is in some doubt; see the notes after the results.", "structure": {"cell": {"a": 3.903, "c": 11.817}, "sites": [["Mg", "2g", 0, 0, 0.334], ["Rh", "1a", 0, 0, 0], ["Pd", "1c", 0.5, 0.5, 0], ["Pd", "2e", 0, 0.5, 0.5], ["Pd", "2h", 0.5, 0.5, 0.3318], ["Pd", "4i", 0, 0.5, 0.164]], "relaxed_in": "r²SCAN", "starting_structure": "a calculated one from the Alexandria database"}, "values": {"anisotropy_constant_MJ_per_m3": 0.047, "anisotropy_energy_meV_per_magnetic_atom": 0.053, "easy_axis": "c", "direction_is_clear_of_the_k_point_error": false, "orbital_moments_μB": {"spins along c": {"Rh": 0.103, "Pd1": 0.045, "Pd3": 0.007, "Pd4": 0.036}, "spins along [110]": {"Rh": 0.124, "Pd1": 0.047, "Pd3": 0.013, "Pd4": 0.029}}}, "ground_state": {"method": "r²SCAN", "program": "dft", "energy_above_hull_meV_per_atom": 38, "magnetic_order": "antiferromagnetic", "kind_of_order_is_decided_in_this_method": false}, "notes_on_the_results": {"notes": ["In the calculated order, spins are parallel out to 11.71 Å, and opposed in all of the Rh–Rh pairs at 11.82 Å and in none at 12.34 Å. The real crystal's pattern can be another.", "Spin–orbit coupling is added to the collinear state by second variation. In r²SCAN the spin moments within atomic spheres are Rh ±1.19, Pd1 ±0.38, Pd3 ±0.10, Pd4 ±0.30 μB. The magnetic atoms are taken to be those of Rh.", "The easy axis comes out as c. Spins at right angles to it, along [110], cost 0.053 meV per magnetic atom more, so K = 0.047 MJ/m³, to within about 0.052 from the k-points and how they are summed. Within the plane, [110] is easier than a by 0.061 meV per magnetic atom. K is too near its error, so which direction is easier isn't settled.", "In meV per magnetic atom, the energy along [110] less that along c is made of +0.164 from spin–orbit coupling in second variation with smearing, −0.082 from removing the smearing and −0.029 from the dipolar fields between the atoms (without a sample's shape). Half the change in each element's spin–orbit energy is Mg +0.000, Rh −0.144, Pd +0.352. That splits what two elements cause together equally between them, and would add up to the first part if second order were exact.", "Orbital moments are means over a site's atoms, projected on orthogonalised (Löwdin) atomic orbitals, in second variation, and positive where parallel to the atom's spin.", "The dipolar part is summed over the spin density of the run without spin–orbit coupling. It leaves out each atom's field on itself, taking an atom to be all the points that lie nearest to it.", "In its projected form, r²SCAN sees the spin density only along the direction that is being tested, so a tilt of the spins away from that direction has no exchange field.", "The moments in this calculation differ from the ground state's by up to 0.15 μB, so it may be in another electronic state, with another anisotropy.", "The finest k-mesh has 2,646 points. The directions' energies are summed on it by tetrahedra, which have no smearing but converge more slowly with the k-mesh. The density, the spin and orbital moments and the elements' shares have a Gaussian smearing of 0.1 eV. The PAW data and the cutoff, of 495 eV, are the defaults of the DFT code.", "The remaining notes are on the crystal's structure and ground state.", "The magnetic order is undecided, since the lowest states are too close to rank with confidence.", "The ground state leaves out spin–orbit coupling, which is strong on Rh, and can change or remove the moments, and with them the order and any gap."]}, "run_times": {"this_property": ["r²SCAN single point (24 atoms, 98 k-points, spin-polarised): 41 s on 8 vCPUs (Intel Xeon).", "NumPy and SciPy, dipolar sum over the spin density: 14 s on 8 vCPUs (Intel Xeon).", "r²SCAN single point with force-theorem magnetic anisotropy, continued from the converged state, 3 runs (24 atoms, 98 k-points, spin-polarised): from 2.0 min to 11 min (2,646-point k-mesh for the non-self-consistent bands) on 8 vCPUs (Intel Xeon), summing to 19 min.", "Together these used 2.7 vCPU-hours."]}}